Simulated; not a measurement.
{"formula": "Ac2NiMnO6", "space_group": "C2/m", "property": "effective masses", "method": {"name": "r²SCAN+U without spin–orbit coupling or phonons, as the bare bands' conductivity masses, averaged over each edge's carriers at 300 K", "program": "The DFT code and BoltzTraP2 26.3.1", "known_error": "We have no test on magnets, whose masses depend strongly on the functional and the U."}, "notes": ["A carrier's mass is the harmonic mean over directions.", "The distance to the next band is the least at one k-point, among the states within 0.1 eV of the edge.", "A density-of-states mass is that of one band with both spins which would hold as many carriers.", "Spin–orbit coupling on its heavy atoms can change the masses markedly.", "The moments are held in their order, which a real crystal may have lost at 300 K. Another order, even of nearly the same energy, can halve or double a heavy mass.", "These masses can depend strongly on the U, and with the same U two codes differed by a quarter in one of our tests. Real carriers in such a crystal may hop as small polarons, which are left out.", "Coordinates of k are in the reciprocal axes of the conventional cell.", "The remaining notes are on the crystal's structure and ground state.", "In our tests on oxides, the gap in r²SCAN with a U missed measured ones by 0.5 eV on average, and was about as often too wide as too narrow.", "r²SCAN+U can choose the wrong magnetic order, or give one to a crystal that really has none."], "values": {"electron_mass_mₑ": 0.8, "electron_masses_by_direction_mₑ": {"along b": 0.76, "at 2° from c": 0.78, "at 2° from the normal to the bc plane": 0.87}, "electron_density_of_states_mass_mₑ": 0.85, "effective_density_of_conduction_states_at_300_K_per_cm3": 2e+19, "conduction_bottom_at": "zone-boundary point k = (1, 0, 0)", "distance_to_the_next_conduction_band_of_its_spin_eV": 1.63, "distance_to_the_conduction_bottom_of_the_other_spin_eV": 1.32, "hole_mass_mₑ": 0.74, "hole_masses_by_direction_mₑ": {"along b": 0.71, "at 16° from the normal to the ab plane": 0.76, "at 16° from a": 0.77}, "hole_density_of_states_mass_mₑ": 3.6, "effective_density_of_valence_states_at_300_K_per_cm3": 1.7e+20, "valence_top_at": "zone-boundary point k = (1, 0, −0.5)", "distance_to_the_next_valence_band_of_its_spin_eV": 0.0, "distance_to_the_valence_top_of_the_other_spin_eV": 0.6}, "structure": {"cell": {"a": 9.626, "b": 5.552, "c": 5.577, "beta": 125.38}, "sites": [["Ni", "2a", 0, 0, 0], ["Mn", "2d", 0, 0.5, 0.5], ["Ac", "4i", 0.25, 0, 0.7496], ["O", "4i", 0.2578, 0, 0.2272], ["O", "8j", 0.0156, 0.2574, 0.2738]], "relaxed_in": "r²SCAN+U (U = 2.4 eV on Ni and 1.7 eV on Mn)", "starting_structure": "a calculated one from the Alexandria database"}, "ground_state": {"method": "r²SCAN+U", "program": "dft", "energy_above_hull_meV_per_atom": 0, "magnetic_order": "ferromagnetic"}, "run_times": {"this_property": ["r²SCAN+U single point with band energies, 5 runs (10 atoms, 384 k-points, spin-polarised): from 41 s to 1.7 min (both of those: bands at 320 k-points) on 16 vCPUs, summing to 6.0 min.", "BoltzTraP2, band interpolation and Boltzmann transport (10 atoms, 3 bands, 646 irreducible k-points): 8 s on 4 vCPUs (Intel Xeon).", "Together these used 97 vCPU-minutes."]}}